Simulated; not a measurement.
{"material": "AlN with Ca on 4.17% of the cation sites and Si on 4.17% of the cation sites, stress-free", "series": ["AlN with 2 X on cation sites and 2 Si on cation sites, in a cell of 48 formula units, stress-free: the element X changes", "AlN with 2 Ca on cation sites and 2 X on cation sites, in a cell of 48 formula units, stress-free: the element X changes", "Wurtzites with 2 Ca on cation sites and 2 Si on cation sites, in a cell of 48 formula units, stress-free: the host changes", "AlN with n Ca on cation sites and n Si on cation sites, in a cell of 48 formula units, stress-free: the number n changes"], "method": "Plane-wave PAW DFT in our DFT code, with static nuclei, in a neutral periodic cell of 48 formula units, Al44Ca2Si2N48. Structures were searched with the learned potential PET-MAD, which also proposed the steps, and relaxed on r²SCAN+rVV10's forces at the k-point (¼, ¼, ¼). Values in r²SCAN, PBEsol and LDA are each relaxed again in that functional, on its own lattice, and HSE06's are single points on the r²SCAN+rVV10 structures. Energies, gaps and charges are taken on four k-points that include Γ, after a search for lower electronic states, which also tries spin in the main method, and in the others if the gap is narrow. A gap is between the last filled and the first empty level there, a defect's included. The smooth cutoff is centred at 570 eV, or 510 eV in HSE06. The cell's size and c/a are free, and it keeps its hexagonal or cubic shape. The cations are in one fixed quasi-random arrangement. Coordinations are Hoppe's effective ones, with their weighted bond lengths. The layered structure is the wurtzite's own cell, relaxed with each column's mean buckling held at zero, so it needn't be a minimum. Rock salt and zinc blende have a quasi-random arrangement of their own. Two cells' levels are lined up by the mean electrostatic potential at their N atoms. There is no vibrational, surface or interface energy.", "known_errors": ["The checks against measurements give mean differences, for r²SCAN+rVV10 unless another method is named. Our marks were set beforehand. A value's is in brackets, and changes between compositions or stresses have to be within 50% of their size, with 80% going the right way.", "The lattice constant a, against AlScN and GaScN films: 0.8% off on 13 values (mark 1%); the changes are 31% off; 9 of 9 go the right way. This met our marks.", "The ratio c/a, against AlScN, AlBN, GaScN and ZnMgO films: 0.9% off on 20 values (mark 1.5%); the changes are 33% off; 12 of 12 go the right way. This met our marks.", "The HSE06 gap, against AlScN, AlBN, AlYN and ZnMgO films: 12% off on 13 values (mark 10%); the changes are 39% off; 7 of 8 go the right way. This missed our marks.", "The dopant's share past which rock salt is lower than wurtzite, against where it first appears in films: 33% off on 4 values (mark 25%). This missed our marks. It's 49% against 35 to 40% in AlScN, 37% against 58% in ZnMgO, and 19% against 30% in AlCrN.", "Other dopants weren't checked, nor the effects of vacancies or strain.", "VASP's r²SCAN+rVV10 differs by 1% on 7 energies (of 339 meV per formula unit on average).", "In undoped crystals, on 33 energies (of 350 meV per formula unit on average), the differences from the RPA are 3% for r²SCAN+rVV10, 5% for r²SCAN, 9% for PBEsol, 6% for LDA and 4% for HSE06.", "A doped cell's stress-free phases are searched twice, the second time harder. So a lower form may remain.", "Another quasi-random arrangement of the dopants changed 36 energies between phases by 5% on average, and 27 meV per formula unit at most."], "energy_over_the_wurtzite_phase_meV_per_formula_unit": {"layered hexagonal (held flat)": {"r²SCAN+rVV10": 243.0, "r²SCAN": 253.2, "PBEsol": 203.3, "LDA": 199.7, "HSE06": 240.8, "methods_agree_on_the_sign": "yes"}, "rock salt": {"r²SCAN+rVV10": 350.2, "r²SCAN": 392.0, "PBEsol": 250.5, "LDA": 236.4, "HSE06": 342.3, "methods_agree_on_the_sign": "yes"}, "zinc blende": {"r²SCAN+rVV10": 63.5, "r²SCAN": 63.8, "PBEsol": 58.6, "LDA": 59.6, "HSE06": 67.4, "methods_agree_on_the_sign": "yes"}}, "lowest_of_these": {"r²SCAN+rVV10": "wurtzite", "r²SCAN": "wurtzite", "PBEsol": "wurtzite", "LDA": "wurtzite", "HSE06": "wurtzite"}, "changes": {"from": "AlN, stress-free", "the layered hexagonal (held flat) phase's energy over the wurtzite phase's, in meV per formula unit": {"r²SCAN+rVV10": 25.6, "r²SCAN": 25.8, "PBEsol": 18.6, "LDA": 18.5, "HSE06": 24.9, "methods_agree_on_the_sign": "yes"}, "the rock salt phase's energy over the wurtzite phase's, in meV per formula unit": {"r²SCAN+rVV10": 49.3, "r²SCAN": 49.8, "PBEsol": 41.8, "LDA": 42.4, "HSE06": 51.9, "methods_agree_on_the_sign": "yes"}, "the zinc blende phase's energy over the wurtzite phase's, in meV per formula unit": {"r²SCAN+rVV10": 15.6, "r²SCAN": 15.5, "PBEsol": 14.1, "LDA": 14.5, "HSE06": 15.1, "methods_agree_on_the_sign": "yes"}, "the wurtzite phase's gap, in eV": {"r²SCAN+rVV10": -0.71, "r²SCAN": -0.71, "PBEsol": -0.63, "LDA": -0.67, "HSE06": -0.66, "methods_agree_on_the_sign": "yes"}, "the wurtzite phase's last filled and first empty levels, in eV": {"HSE06": [0.47, -0.18]}}, "phases": {"wurtzite": {"search": "PET-MAD relaxed 51 starts, of which 51 kept this phase, and r²SCAN+rVV10 refined 2.", "r²SCAN+rVV10": {"a_A": 3.122, "c_A": 5.0, "c_over_a": 1.601, "mean_u": 0.3818, "least_and_most_buckling_of_a_column_A": [0.38, 0.7], "volume_per_cation_site_A3": 21.11, "by_element": {"Al": {"coordination": 4.0, "bond_A": 1.892, "bader_charge_e": 2.5}, "Ca": {"coordination": 4.0, "bond_A": 2.214, "bader_charge_e": 1.42}, "Si": {"coordination": 4.0, "bond_A": 1.776, "bader_charge_e": 3.15}, "N": {"coordination": 3.8, "bond_A": 1.887, "bader_charge_e": -2.48}}}, "r²SCAN": {"a_A": 3.126, "c_A": 5.006}, "PBEsol": {"a_A": 3.131, "c_A": 5.008}, "LDA": {"a_A": 3.106, "c_A": 4.968}, "gap_eV": {"r²SCAN+rVV10": 4.18, "r²SCAN": 4.19, "PBEsol": 3.48, "LDA": 3.75, "HSE06": 4.97}}, "layered hexagonal (held flat)": {"r²SCAN+rVV10": {"a_A": 3.311, "c_A": 4.166, "c_over_a": 1.258, "mean_u": 0.5, "least_and_most_buckling_of_a_column_A": [0.0, 0.0], "volume_per_cation_site_A3": 19.78, "by_element": {"Al": {"coordination": 4.6, "bond_A": 1.949, "bader_charge_e": 2.52}, "Ca": {"coordination": 5.0, "bond_A": 2.19, "bader_charge_e": 1.37}, "Si": {"coordination": 4.6, "bond_A": 1.857, "bader_charge_e": 3.14}, "N": {"coordination": 4.6, "bond_A": 1.947, "bader_charge_e": -2.5}}}, "r²SCAN": {"a_A": 3.314, "c_A": 4.172}, "PBEsol": {"a_A": 3.323, "c_A": 4.17}, "LDA": {"a_A": 3.297, "c_A": 4.13}, "gap_eV": {"r²SCAN+rVV10": 3.63, "r²SCAN": 3.65, "PBEsol": 2.99, "LDA": 3.19, "HSE06": 4.36}, "last_filled_and_first_empty_levels'_shifts_from_the_wurtzite_phase_eV": {"HSE06": [0.76, 0.15]}}, "rock salt": {"search": "PET-MAD relaxed 51 starts, of which 51 kept this phase, and r²SCAN+rVV10 refined 2.", "r²SCAN+rVV10": {"a_A": 4.068, "volume_per_cation_site_A3": 16.83, "by_element": {"Al": {"coordination": 5.9, "bond_A": 2.025, "bader_charge_e": 2.54}, "Si": {"coordination": 6.0, "bond_A": 1.948, "bader_charge_e": 3.13}, "Ca": {"coordination": 6.0, "bond_A": 2.206, "bader_charge_e": 1.36}, "N": {"coordination": 5.8, "bond_A": 2.024, "bader_charge_e": -2.52}}}, "r²SCAN": {"a_A": 4.073}, "PBEsol": {"a_A": 4.078}, "LDA": {"a_A": 4.043}, "gap_eV": {"r²SCAN+rVV10": 4.48, "r²SCAN": 4.47, "PBEsol": 3.64, "LDA": 3.77, "HSE06": 5.13}, "last_filled_and_first_empty_levels'_shifts_from_the_wurtzite_phase_eV": {"HSE06": [0.51, 0.67]}}, "zinc blende": {"search": "PET-MAD relaxed 51 starts, of which 51 kept this phase, and r²SCAN+rVV10 refined 2.", "r²SCAN+rVV10": {"a_A": 4.391, "volume_per_cation_site_A3": 21.17, "by_element": {"Al": {"coordination": 4.0, "bond_A": 1.893, "bader_charge_e": 2.49}, "Si": {"coordination": 4.0, "bond_A": 1.777, "bader_charge_e": 3.14}, "Ca": {"coordination": 4.0, "bond_A": 2.199, "bader_charge_e": 1.4}, "N": {"coordination": 3.9, "bond_A": 1.888, "bader_charge_e": -2.47}}}, "r²SCAN": {"a_A": 4.396}, "PBEsol": {"a_A": 4.401}, "LDA": {"a_A": 4.367}, "gap_eV": {"r²SCAN+rVV10": 2.58, "r²SCAN": 2.62, "PBEsol": 1.99, "LDA": 2.02, "HSE06": 3.28}, "last_filled_and_first_empty_levels'_shifts_from_the_wurtzite_phase_eV": {"HSE06": [0.59, -1.1]}}}, "r²SCAN+rVV10_structure_of_the_wurtzite_phase": {"cell_A": [[9.367, 0.0, 0.0], [0.0, 10.816, 0.0], [0.0, 0.0, 9.999]], "fractional_positions": {"Al": "0.9985 0.0009 0.0013; 0.1659 0.2514 0.9987; 0.9995 0.1672 0.2495; 0.1657 0.4165 0.2493; 0.9993 0.9989 0.4991; 0.1677 0.2553 0.4993; 0.0002 0.1675 0.7490; 0.1634 0.4178 0.7475; 0.0005 0.4995 0.9985; 0.1658 0.7481 0.0001; 0.0001 0.6644 0.2514; 0.1633 0.9149 0.2479; 0.9969 0.5004 0.5030; 0.1598 0.7483 0.5008; 0.9987 0.6662 0.7496; 0.1625 0.9159 0.7583; 0.3334 0.9986 0.9961; 0.5026 0.2504 0.0065; 0.3322 0.1703 0.2454; 0.4975 0.4185 0.2470; 0.4976 0.2499 0.4962; 0.3336 0.1614 0.7568; 0.3334 0.5001 0.0052; 0.5025 0.7460 0.9982; 0.3324 0.6654 0.2501; 0.5051 0.9156 0.2477; 0.5044 0.7474 0.4989; 0.3290 0.6710 0.7467; 0.5014 0.9140 0.7570; 0.6683 0.0000 0.0001; 0.8326 0.2494 0.9981; 0.6682 0.1660 0.2507; 0.8364 0.4159 0.2500; 0.6687 0.9974 0.5002; 0.8329 0.2482 0.5006; 0.6653 0.1605 0.7474; 0.8353 0.4178 0.7492; 0.6689 0.5016 0.0039; 0.8327 0.7501 0.9983; 0.8322 0.9187 0.2522; 0.6726 0.5019 0.4975; 0.8354 0.7528 0.4992; 0.6724 0.6690 0.7483; 0.8358 0.9174 0.7501", "Ca": "0.3347 0.0040 0.5018; 0.4993 0.4158 0.7463", "Si": "0.3273 0.5046 0.4989; 0.6683 0.6671 0.2520", "N": "0.9970 0.0006 0.1899; 0.1629 0.2522 0.1874; 0.0016 0.1684 0.4409; 0.1707 0.4264 0.4411; 0.0007 0.0017 0.6911; 0.1685 0.2505 0.6911; 0.0000 0.1671 0.9395; 0.1688 0.4185 0.9383; 0.0000 0.4999 0.1894; 0.1667 0.7466 0.1896; 0.9959 0.6627 0.4405; 0.1445 0.9032 0.4311; 0.9998 0.4995 0.6918; 0.1624 0.7527 0.6915; 0.9985 0.6661 0.9413; 0.1620 0.9142 0.9486; 0.3344 0.9981 0.1928; 0.5043 0.2509 0.1952; 0.3300 0.1948 0.4259; 0.4913 0.4281 0.4476; 0.3311 0.9937 0.7261; 0.4974 0.2222 0.6788; 0.3346 0.1697 0.9480; 0.5022 0.4185 0.9707; 0.3300 0.5012 0.1946; 0.5100 0.7407 0.1922; 0.3328 0.6606 0.4412; 0.5234 0.9021 0.4304; 0.3079 0.5140 0.6698; 0.5013 0.7475 0.6894; 0.3338 0.6654 0.9391; 0.5040 0.9122 0.9482; 0.6691 0.0009 0.1886; 0.8325 0.2513 0.1891; 0.6673 0.1661 0.4396; 0.8349 0.4136 0.4380; 0.6683 0.9941 0.6918; 0.8318 0.2499 0.6912; 0.6661 0.1660 0.9395; 0.8328 0.4169 0.9418; 0.6700 0.5109 0.1990; 0.8241 0.7457 0.1938; 0.6706 0.6655 0.4285; 0.8341 0.9177 0.4405; 0.6917 0.5135 0.6790; 0.8363 0.7535 0.6890; 0.6688 0.6657 0.9393; 0.8341 0.9158 0.9413"}}, "run_times": ["one phase's search with PET-MAD, and its r²SCAN+rVV10 relaxations in our DFT code, 6 runs (96 atoms): 88 to 226 s each on 8 vCPUs (AMD EPYC).", "one route's r²SCAN+rVV10 relaxations and elastic bands in our DFT code, with starts and steps from PET-MAD (96 atoms): 634 s on 8 vCPUs (AMD EPYC).", "r²SCAN+rVV10 single points in our DFT code, with a search for lower electronic states and Bader charges (96 atoms): 166 s on 16 vCPUs (AMD EPYC).", "the phases, bands and saddle relaxed again in r²SCAN, in our DFT code, with steps from PET-MAD (96 atoms): 245 s on 8 vCPUs (AMD EPYC).", "r²SCAN single points in our DFT code, with a search for lower electronic states (96 atoms): 43 s on 16 vCPUs (AMD EPYC).", "the phases, bands and saddle relaxed again in PBEsol, in our DFT code, with steps from PET-MAD (96 atoms): 369 s on 8 vCPUs (AMD EPYC).", "PBEsol single points in our DFT code, with a search for lower electronic states (96 atoms): 27 s on 16 vCPUs (AMD EPYC).", "the phases, bands and saddle relaxed again in LDA, in our DFT code, with steps from PET-MAD (96 atoms): 221 s on 8 vCPUs (AMD EPYC).", "LDA single points in our DFT code, with a search for lower electronic states (96 atoms): 28 s on 16 vCPUs (AMD EPYC).", "HSE06 single points in our DFT code, with a search for lower electronic states (96 atoms): 37 s on one H200."]}